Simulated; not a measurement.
{"formula": "TbGa3", "space_group": "P6_3/mmc", "property": "plasma frequency and Fermi velocity", "method": {"name": "r²SCAN", "program": "Our DFT code and BoltzTraP2 26.3.1", "known_error": "In our tests on 28 metals, its plasma frequencies missed the measured ones by 13% in the median and were mostly too high, most of all in the magnets Fe and FeSn, at 1.7 and 2.6 times the measured."}, "notes": ["BoltzTraP2 interpolated the bands from 1785 irreducible k-points. The sums over the Fermi surface are at 300 K, without spin–orbit coupling. The plasma frequency is Drude's, unscreened. All electrons are taken to have one mean free path λ, which isn't calculated. Correlations that make electrons heavier are left out.", "The remaining notes are on the crystal's structure and ground state.", "Tb is calculated as trivalent, with its 4f electrons held in the core, so their moment and levels are left out. Its PAW file is pslibrary's, regenerated with an added f projector that was set by agreement with VASP."], "structure": {"cell": {"a": 6.286, "c": 4.478}, "sites": [["Tb", "2c", "1/3", "2/3", 0.25], ["Ga", "6h", 0.8552, 0.7104, 0.25]], "relaxed_in": "r²SCAN", "starting_structure": "a calculated one from the Materials Project"}, "values": {"plasma_frequency_eV": 4.59, "rms_fermi_velocity_1e5_m_per_s": 7.99, "resistivity_times_mean_free_path_1e-16_ohm_m2": 19.7, "lowest_plasma_frequency_eV": 3.54, "highest_plasma_frequency_eV": 6.18, "resistivity_times_mean_free_path_along_best_axis_1e-16_ohm_m2": 11.3, "resistivity_times_mean_free_path_along_worst_axis_1e-16_ohm_m2": 31.3}, "ground_state": {"method": "r²SCAN", "program": "our DFT code", "energy_above_hull_meV_per_atom": 0, "magnetic_order_without_4f_moments": "none"}, "notes_on_the_results": {"notes": ["The plasma frequency is 3.54 eV in the ab plane and 6.18 along c, with a root mean square of 4.59. On their own k-mesh, these sums have 0.24 states per eV and atom at the Fermi level.", "The resistivity times λ is 31.3 × 10⁻¹⁶ Ω m² in the ab plane and 11.3 along c, with a harmonic mean of 19.7."]}, "run_times": {"this_property": ["Our DFT code, r²SCAN single point with band energies, 2 runs (8 atoms, 441 k-points): 13 s (bands at 60 k-points) and 15 s (bands at 128 k-points) on 4 vCPUs (AMD EPYC).", "Our DFT code, r²SCAN single point with band energies, 7 runs (8 atoms, 441 k-points): from 9 s (bands at 297 k-points) to 36 s (bands at 1,785 k-points) on 16 vCPUs (AMD EPYC), summing to 1.7 min.", "BoltzTraP2, band interpolation and Boltzmann transport, 5 runs (8 atoms, 4 bands): from 9 s (60 irreducible k-points) to 32 s (1,785 irreducible k-points) on 4 vCPUs (Intel Xeon), summing to 72 s.", "Together these used 34 vCPU-minutes."]}}